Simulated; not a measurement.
{"formula": "BeH2", "space_group": "Ibam", "property": "the elastic constants, and the bulk, shear and Young's moduli", "method": {"name": "small strains, starting from the crystal as relaxed in r²SCAN", "program": "our DFT code", "run_in": "r²SCAN", "as_run": ["Our DFT code strained the relaxed crystal, in r²SCAN."], "by_quantity": ["bulk modulus: r²SCAN, Hill's mean"], "in_general": "The cell is strained slightly along each independent direction, its atoms are relaxed, and the elastic constants are read from the stresses, in the ground state's own method and magnetic order. The moduli are Hill's means for a dense polycrystal at 0 K. They say how a perfect crystal gives at first, and nothing of when it yields or breaks. Our DFT code, VASP or ABINIT gives the forces and stresses, and our own scripts fit the constants to them. Outside our DFT code they also relax the atoms, and they correct VASP's stress for its cutoff."}, "notes": ["Our DFT code strained the relaxed crystal, in r²SCAN."], "structure": {"cell": {"a": 4.102, "b": 8.953, "c": 7.635}, "sites": [["Be", "4a", 0, 0, 0.25], ["Be", "8j", 0.1225, 0.1681, 0], ["H", "8j", 0.2228, 0.8109, 0], ["H", "16k", 0.2252, 0.0883, 0.1518]], "relaxed_in": "r²SCAN", "starting_structure": "a measured one from the Crystallography Open Database"}, "values": {"bulk_modulus_in_GPa": 27, "shear_modulus_in_GPa": 26, "Young's_modulus_in_GPa": 60}, "notes_on_the_results": {"notes": ["Elastic constants in GPa (atoms relaxed under strains of about 1%, x along a and y in the plane of a and b): C₁₁ = 50.2, C₁₂ = 2.0, C₁₃ = 3.0, C₂₂ = 73.8, C₂₃ = 13.4, C₃₃ = 94.7, C₄₄ = 33.5, C₅₅ = 14.7, C₆₆ = 25.0.", "A polycrystal, by Hill's mean: bulk modulus 27.1 GPa, shear modulus 26.4 GPa, Young's modulus 59.7 GPa, Poisson's ratio 0.13."]}, "run_times": {"this_calculation": ["Our DFT code, r²SCAN relaxation in a fixed cell for the elastic constants, 7 runs (18 atoms, 144 k-points): from 3 s (1 step) to 19 s (5 steps) on 16 vCPUs, summing to 69 s."]}}